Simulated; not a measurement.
{"formula": "YScOSe2", "space_group": "P4/nmm", "property": "Bader charges", "method": {"name": "r²SCAN, with Bader's analysis of the density", "program": "our DFT code", "known_error": "In our tests on over 100 crystals, our DFT code's and VASP's mean charges of an element differed by 0.01 e in the median, and by about 0.3 e at most, in perchlorates, where our DFT code's match a calculation with all the electrons."}, "notes": ["Sites are numbered by element in the order of the structure's list, and are given only where an element's atoms differ by 0.05 e or more.", "A Bader charge is not an oxidation state: in a salt it's usually smaller, and in an alloy it also counts how the atoms share the space.", "Our own script averages the atoms' charges, and gives any maximum of the density on a bond between two like atoms of a non-metal or metalloid to those atoms."], "caution": "The crystal's structure or ground state is in some doubt; see the notes after the results.", "values": {"mean_charges_e": {"Y": 2.17, "Sc": 1.79, "O": -1.41, "Se": -1.27}, "charges_of_unlike_sites_e": {"Se1": -1.3, "Se2": -1.24}, "mean_basin_volumes_Å3": {"Y": 13.7, "Sc": 11.1, "O": 12.6, "Se": 33.0}}, "structure": {"origin_choice": 2, "cell": {"a": 3.865, "c": 13.837}, "sites": [["Y", "2c", 0.25, 0.25, 0.0808], ["Sc", "2c", 0.25, 0.25, 0.6204], ["O", "2a", 0.75, 0.25, 0], ["Se", "2c", 0.25, 0.25, 0.4105], ["Se", "2c", 0.25, 0.25, 0.7984]], "relaxed_in": "r²SCAN", "starting_structure": "a calculated one from the Alexandria database"}, "ground_state": {"method": "r²SCAN", "program": "our DFT code", "energy_above_hull_meV_per_atom": 88, "magnetic_order": "none"}, "notes_on_the_results": {"notes": ["The remaining notes are on the crystal's structure and ground state.", "In r²SCAN, a gap as narrow as this crystal's is often half the real one, or less."]}, "run_times": {"this_property": ["Our DFT code, r²SCAN single point with Bader charges (10 atoms, 196 k-points): 10 s on 4 vCPUs (AMD EPYC)."]}}